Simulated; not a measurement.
{"formula": "V3Cr4Mn", "space_group": "P4/mmm", "property": "magnetic ground state among collinear orders", "method": {"name": "r²SCAN", "program": "dft", "known_error": "On metals of V to Ni other than oxides and halides in our tests, it told rightly whether a magnet has a net moment or is an antiferromagnet in 82 of 96, made strong magnets' net moments 14% too large on average, and gave moments to 13 of 22 that have no magnetic order. Its competing phases and elements may have used any of our builds. Put on one zero, their energies agreed within 0.13 meV per atom in nine of ten, but about one magnetic run in fifty ended in another state."}, "notes": ["The moments are spins alone, and a site's is that within a sphere whose radius is about 0.4 of its atom's shortest bond.", "A label such as V1 counts that element's sites, in the structure's order.", "Moments that are too large can reverse the polarisation's sign, as they do in iron.", "r²SCAN puts the magnetic metals Cr, Fe and Co too low in energy beside many of their compounds, so one that has been made can seem unstable, most of all where that element is among its competing phases.", "In our tests r²SCAN made most magnetic metals' net moments too large, a few by over half. A weak moment can be several times too large, and even a large one may not be real."], "caution": "Some of these results are doubtful; see the notes after them.", "structure": {"cell": {"a": 2.96, "c": 11.823}, "sites": [["V", "1a", 0, 0, 0], ["V", "2g", 0, 0, 0.2469], ["Cr", "2h", 0.5, 0.5, 0.1252], ["Cr", "2h", 0.5, 0.5, 0.3736], ["Mn", "1b", 0, 0, 0.5]], "relaxed_in": "r²SCAN", "starting_structure": "a calculated one from the Alexandria database"}, "values": {"magnetic_order": "ferrimagnetic", "kind_of_order_is_decided_in_this_method": true, "net_moment_μB_per_formula_unit": 1.31, "magnetisation_T": 0.15, "site_moments_μB": {"V1": -1.02, "V2": -1.31, "Cr1": 1.75, "Cr2": 2.3, "Mn": -3.2}, "spin_polarisation_at_fermi_level_percent": -71, "list_of_orders": [{"order": "the ground state's order (spins opposed in all of the Cr1–V2 pairs at 2.54 Å, all of the Cr2–Mn pairs at 2.57 Å, none of the Cr1–Cr1 pairs at 2.96 Å and none of the Cr2–Cr2 pairs at 2.99 Å)", "energy_meV_per_magnetic_atom": 0}, {"order": "spins opposed in all of the Cr1–V2 pairs at 2.54 Å, all of the Cr2–Mn pairs at 2.57 Å, 1/5 of the Cr1–Cr1 pairs at 2.96 Å and none of the Cr2–Cr2 pairs at 2.99 Å", "energy_meV_per_magnetic_atom": 8.2}, {"order": "spins opposed in half of the Cr2–Mn pairs at 2.57 Å, 2/5 of the Cr1–Cr1 pairs at 2.96 Å and all of the Cr2–Cr2 pairs at 2.99 Å (no moment on V and 0.4 to 1.8 μB on Cr)", "energy_meV_per_magnetic_atom": 173}]}, "ground_state": {"method": "r²SCAN", "program": "dft", "energy_above_hull_meV_per_atom": 49}, "notes_on_the_results": {"notes": ["By their coarse meshes of k-points, the list's energies can be several meV off.", "The polarisation is averaged over about 0.1 eV, and is negative since it favours the minority spin.", "Spins are opposed in all of the Cr1–V2 pairs at 2.54 Å and in all of the Cr1–V1 pairs at 2.56 Å.", "This is the lowest state found from 62 collinear starts. The list's distances and energies, per V or Cr or Mn atom, are from rougher runs with fewer k-points, on the structure relaxed from parallel spins. Some spins of a parallel start turned over by themselves, so there is no relaxed parallel state to compare with. The list leaves out further states, from +174 up."]}}